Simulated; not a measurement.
{"formula": "AgBi2TaO6", "space_group": "P2_1/c", "property": "elastic stiffness", "method": {"name": "r²SCAN, from the stresses under strains of about 1% with the atoms relaxed, at 0 K", "program": "dft", "known_error": "In our tests of r²SCAN on semiconductors and insulators without moments, the bulk modulus was typically 6% from the measured one (167 crystals), and the shear modulus 4%, mostly too high (57)."}, "notes": ["The constants are the independent ones, in Voigt's notation, with x along a and y in the plane of a and b.", "The first three moduli are a polycrystal's, as Hill's means of Reuss's and Voigt's bounds, and they give the sound speeds and the Debye temperature. The hydrostatic bulk modulus is a single crystal's, in the limit of zero pressure. The minimum conductivity is Cahill's estimate of what vibrations alone would carry in the same solid fully disordered, at high temperature, and isn't the crystal's.", "An elastically stable crystal can still have unstable vibrations.", "The values leave out spin–orbit coupling.", "The remaining notes are on the crystal's structure and ground state.", "r²SCAN puts Cu's and Ag's filled d levels too high, so such a compound's gap is typically 0.8 to 1.5 eV too narrow, and can close.", "With spin–orbit coupling a gap in r²SCAN is usually too narrow, so it needn't be nearer the real one than the gap without."], "structure": {"cell": {"a": 5.742, "b": 5.26, "c": 11.191, "beta": 119.12}, "sites": [["Ag", "2a", 0, 0, 0], ["Bi", "4e", 0.2071, 0.0449, 0.7182], ["Ta", "2d", 0.5, 0, 0.5], ["O", "4e", 0.1573, 0.1953, 0.4232], ["O", "4e", 0.3015, 0.7636, 0.8653], ["O", "4e", 0.4164, 0.6732, 0.1356]], "relaxed_in": "r²SCAN", "starting_structure": "a calculated one from the Alexandria database"}, "values": {"bulk_modulus_GPa": 76.4, "shear_modulus_GPa": 41.1, "young_modulus_GPa": 105, "poisson_ratio": 0.27, "elastically_stable": true, "elastic_constants_GPa": {"C11": 186, "C12": 50.1, "C13": 80.4, "C22": 70.5, "C23": 54.3, "C33": 149, "C44": 65.2, "C55": 54.7, "C66": 32.9, "C15": 4.2, "C25": -4.6, "C35": 11.8, "C46": 4.1}, "density_g_per_cm3": 9.03, "hydrostatic_bulk_modulus_GPa": 66.7, "bulk_modulus_bounds_GPa": [66.7, 86.1], "shear_modulus_bounds_GPa": [37.0, 45.3], "universal_anisotropy_index": 1.4, "bulk_over_shear_modulus": 1.86, "young_moduli_along_x_y_z_GPa": [134, 46.3, 91.9], "linear_compressibilities_along_x_y_z_per_TPa": [1.48, 12.0, 1.49], "longitudinal_sound_speed_km_per_s": 3.81, "transverse_sound_speed_km_per_s": 2.13, "mean_sound_speed_km_per_s": 2.38, "debye_temperature_K": 288, "minimum_lattice_thermal_conductivity_W_per_m_K": 0.75}, "ground_state": {"method": "r²SCAN", "program": "dft", "energy_above_hull_meV_per_atom": 51, "magnetic_order": "none"}, "run_times": {"this_property": ["r²SCAN relaxation in a fixed cell for the elastic constants, 9 runs (20 atoms, 64 k-points): from 14 s (3 steps) to 53 s (6 steps) on 16 vCPUs (Intel Xeon), summing to 4.7 min."]}}